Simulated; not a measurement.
{"formula": "CsK2Np3S8", "space_group": "Pc", "property": "effective masses", "method": {"name": "r²SCAN+rVV10 without spin–orbit coupling or phonons, as the bare bands' conductivity masses, averaged over each edge's carriers at 300 K", "program": "The DFT code and BoltzTraP2 26.3.1"}, "notes": ["A carrier's mass is the harmonic mean over directions.", "The distance to the next band is the least at one k-point, among the states within 0.1 eV of the edge.", "A density-of-states mass is that of one band with both spins which would hold as many carriers.", "The moments are held in their order, which a real crystal may have lost at 300 K. Another order, even of nearly the same energy, can halve or double a heavy mass.", "Values are capped at 50 mₑ. A heavier mass is only rough, and the interpolation's noise can make it far too light.", "In reality an actinide's 5f bands are much changed by spin–orbit coupling and by correlation, which are left out, so the figures for any edge that is made of them are only a rough guide.", "Coordinates of k are in the reciprocal axes of the conventional cell.", "The remaining notes are on the crystal's structure and ground state.", "A partly filled 5f shell has several states in r²SCAN, and a calculation can end in one that is up to 0.1 eV per atom above the lowest, with another gap and another ranking of the magnetic orders. An order of the 5f electrons can distort a crystal far more here than it really does: in our tests it strained a cubic one by 3.5%.", "The ground state's moments on neptunium are the spins alone, without the orbital moments that spin–orbit coupling brings. The real moments on neptunium, and their order, may be quite different, or they may vanish.", "r²SCAN puts the filled 5f levels of neptunium too high and the empty ones too low, so the real gap may be much wider than r²SCAN's.", "r²SCAN+rVV10 can choose the wrong magnetic order, or give one to a crystal that really has none."], "caution": "Some of these results are doubtful; see the notes after them.", "structure": {"cell": {"a": 8.743, "b": 8.128, "c": 14.259, "beta": 118.13}, "sites": [["Cs", "2a", 0, 0.2488, 0], ["K", "2a", 0.0829, 0.2491, 0.3782], ["K", "2a", 0.1894, 0.2482, 0.7564], ["Np", "2a", 0.582, 0.2512, 0.3791], ["Np", "2a", 0.5832, 0.4995, 0.1277], ["Np", "2a", 0.584, 0.001, 0.6284], ["S", "2a", 0.3928, 0.243, 0.6327], ["S", "2a", 0.4002, 0.482, 0.4167], ["S", "2a", 0.4051, 0.0168, 0.4214], ["S", "2a", 0.4082, 0.2465, 0.1623], ["S", "2a", 0.7556, 0.0226, 0.333], ["S", "2a", 0.759, 0.4753, 0.3365], ["S", "2a", 0.7712, 0.2414, 0.1246], ["S", "2a", 0.7728, 0.2481, 0.6]], "relaxed_in": "r²SCAN+rVV10", "starting_structure": "a calculated one from the Alexandria database"}, "values": {"electron_mass_mₑ": 5.8, "electron_masses_by_direction_mₑ": {"along b": 3.6, "at 2° from c": 4.4, "at 2° from the normal to the bc plane": "over 50"}, "electron_density_of_states_mass_mₑ": 3.7, "effective_density_of_conduction_states_at_300_K_per_cm3": 1.8e+20, "conduction_bottom_at": "zone-boundary point k = (0.5, 0.5, 0)", "distance_to_the_next_conduction_band_of_its_spin_eV": 0.0, "distance_to_the_conduction_bottom_of_the_other_spin_eV": 1.03, "hole_mass_mₑ": 5.5, "hole_masses_by_direction_mₑ": {"at 5° from c": 4.2, "at 5° from the normal to the bc plane": 5.8, "along b": 7.2}, "hole_density_of_states_mass_mₑ": 2.4, "effective_density_of_valence_states_at_300_K_per_cm3": 9.5e+19, "valence_top_at": "zone-boundary point k = (0, 0.5, 0)", "distance_to_the_next_valence_band_of_its_spin_eV": 0.0, "distance_to_the_valence_top_of_the_other_spin_eV": 0.62}, "ground_state": {"method": "r²SCAN+rVV10", "program": "dft", "energy_above_hull_meV_per_atom": 114, "magnetic_order": "ferromagnetic", "kind_of_order_is_decided_in_this_method": false}, "notes_on_the_results": {"notes": ["Electrons, whose edge lies at the zone-boundary point k = (0.5, 0.5, 0): 3.60 mₑ along b, 4.42 at 2° from c and 57 at 2° from the normal to the bc plane, with a harmonic mean of 5.76. Their density-of-states mass, that of one band with both spins which would hold as many carriers as all their valleys do, is 3.67 mₑ. At the edge's own wavevector, the next band of its spin lies 0.11 eV higher. Among the states within 0.1 eV of the edge, that vertical distance falls to zero. The other spin's edge lies about 1.03 eV higher.", "HSE06 puts the valence top at Γ, so the holes' masses may differ from these.", "The gap of these bands, 0.54 eV, is well under HSE06's, 1.41, so their edges may be other states than the real ones, or have other shapes.", "The remaining notes are on the crystal's structure and ground state.", "The crystal's relaxation began in space group R3m with 14 atoms in the primitive cell, and didn't keep that symmetry.", "The magnetic order is undecided, since an order that lay near or below parallel spins in rougher runs has no final run on this structure.", "The ground state's band edges weren't searched for again with spin–orbit coupling, so its gap with that may be too wide."], "on_the_method": {"known_error": "We have no test on magnets or on bands as narrow as its electrons' and holes', whose masses depend strongly on the functional, and whose real carriers often hop as small polarons."}}, "run_times": {"this_property": ["r²SCAN+rVV10 single point with band energies, 7 runs (28 atoms, 48 k-points, spin-polarised): from 23 min (bands at 31 k-points) to 64 min (bands at 244 k-points) on 16 vCPUs, summing to 4.0 h.", "BoltzTraP2, band interpolation and Boltzmann transport (28 atoms, 18 bands, 506 irreducible k-points): 6 s on 4 vCPUs (AMD EPYC).", "Together these used 64 vCPU-hours."]}}